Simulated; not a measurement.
{"formula": "VNiSi", "space_group": "Pnma", "property": "magnetic ground state among collinear orders", "method": {"name": "r²SCAN", "program": "dft", "known_error": "On metals of V to Ni other than oxides and halides in our tests, it told rightly whether a magnet has a net moment or is an antiferromagnet in 82 of 96, made strong magnets' net moments 14% too large on average, and gave moments to 13 of 22 that have no magnetic order."}, "notes": ["The moments are spins alone, and a site's is that within a sphere whose radius is about 0.4 of its atom's shortest bond.", "r²SCAN can give a metal moments that are too large, or that the real one lacks, and can choose the wrong order."], "caution": "Some of these results are doubtful; see the notes after them.", "values": {"magnetic_order": "antiferromagnetic", "kind_of_order_is_decided_in_this_method": true, "net_moment_μB_per_formula_unit": 0.0, "site_moments_μB": {"V": [1.33, -1.33], "Ni": [0.06, -0.06]}, "list_of_orders": [{"order": "the ground state's order (spins opposed in all of the V–V pairs at 3.02 Å and all at 3.13 Å)", "energy_meV_per_magnetic_atom": -49}, {"order": "spins opposed in all of the V–V pairs at 3.02 Å and none at 3.13 Å", "energy_meV_per_magnetic_atom": -44}, {"order": "parallel spins (0.7 μB on V)", "energy_meV_per_magnetic_atom": 0}, {"order": "spins opposed in none of the V–V pairs at 3.02 Å and all at 3.13 Å (0.8 μB on V)", "energy_meV_per_magnetic_atom": 3.3}]}, "structure": {"cell": {"a": 5.913, "b": 3.615, "c": 6.841}, "sites": [["V", "4c", 0.0251, 0.25, 0.1754], ["Ni", "4c", 0.145, 0.25, 0.56], ["Si", "4c", 0.2666, 0.25, 0.8748]], "relaxed_in": "r²SCAN", "starting_structure": "a calculated one from the Materials Project"}, "ground_state": {"method": "r²SCAN", "program": "dft", "energy_above_hull_meV_per_atom": 0}, "notes_on_the_results": {"notes": ["By their coarse meshes of k-points, the list's energies can be several meV off.", "Spins are opposed in all of the V–V pairs at 3.02 Å and in all at 3.13 Å. The spins form alternating (101) layers, 1.6 to 2.9 Å apart.", "This is the lowest state found from 62 collinear starts. The list's distances and energies, per V, are from rougher runs with fewer k-points, on one structure close to the final one. With the two compared states relaxed and with the full k-points, this state lies 40 meV per V below parallel spins."]}}